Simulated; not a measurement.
{"formula": "Ba2RhCuN", "space_group": "P4/mmm", "property": "electric field gradients and quadrupole couplings", "method": {"name": "r²SCAN+rVV10", "program": "dft", "known_error": "In our tests on 74 crystals, 83 quadrupole couplings of various elements lay typically 10% from the measured ones, and within 25% four times in five, though small ones can be far off."}, "notes": ["The gradients are for atoms at rest. Vzz is the tensor's principal value of largest size. A coupling is the size of eQVzz/h, for the isotope's tabulated quadrupole moment Q (Stone, IAEA, INDC(NDS)-0833, 2021)."], "caution": "Some of these results are doubtful; see the notes after them.", "structure": {"cell": {"a": 5.654, "c": 3.78}, "sites": [["Ba", "2e", 0, 0.5, 0.5], ["Rh", "1a", 0, 0, 0], ["Cu", "1c", 0.5, 0.5, 0], ["N", "1b", 0, 0, 0.5]], "relaxed_in": "r²SCAN+rVV10", "starting_structure": "a calculated one from the Alexandria database"}, "values": {"sites": {"Ba": {"Vzz_1e21_V_per_m2": -23.9, "asymmetry": 0.02, "isotope": "137Ba", "quadrupole_coupling_size_MHz": 137, "highest_NQR_line_MHz": 68.3}, "Rh": {"Vzz_1e21_V_per_m2": -17.2, "asymmetry": 0.0}, "Cu": {"Vzz_1e21_V_per_m2": -0.66, "asymmetry": 0.0, "Vzz_axis": "along c (towards a neighbouring Cu)", "isotope": "63Cu", "quadrupole_coupling_size_MHz": 3.52, "highest_NQR_line_MHz": 1.76}, "N": {"Vzz_1e21_V_per_m2": -3.79, "asymmetry": 0.0, "isotope": "14N", "quadrupole_coupling_size_MHz": 1.87, "highest_NQR_line_MHz": 1.4}}}, "ground_state": {"method": "r²SCAN+rVV10", "program": "dft", "energy_above_hull_meV_per_atom": 60, "magnetic_order": "none"}, "notes_on_the_results": {"notes": ["At Cu, a coarser mesh of k-points changes the gradient by 18%.", "By Löwdin's projections, Cu's d orbitals hold 9.82 electrons, and dxy + dx²−y² − (dxz + dyz)/2 − dz² is +0.01, with z along the axis of Vzz. These counts move charge from anions to cations, so they compare only between sites with like neighbours, and to about 0.03 electron. A positive imbalance makes Vzz more positive, but uneven p orbitals, which aren't counted, often outweigh it.", "At Ba, Rh and N, a coarser mesh of k-points may change the gradient by up to a quarter, or by 0.04 × 10²¹ V/m² where it is small."]}, "run_times": {"this_property": ["r²SCAN+rVV10 single point with electric field gradients (5 atoms, 3,328 k-points): 13 s on 16 vCPUs (AMD EPYC).", "r²SCAN+rVV10 single point with electric field gradients (5 atoms, 1,536 k-points): 20 s on 4 vCPUs (AMD EPYC).", "r²SCAN+rVV10 single point (5 atoms, 648 k-points): 17 s on 4 vCPUs (AMD EPYC).", "Together these used 5.9 vCPU-minutes."]}}